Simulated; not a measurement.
{"formula": "Ti3Sn7O20", "space_group": "Cmmm", "property": "phonon spectrum", "method": {"name": "harmonic phonons by finite displacements in r²SCAN", "program": "The DFT code for the forces and phonopy 4.13 for the interpolation, with our own scripts for the force constants and sums", "known_error": "In our tests of r²SCAN on insulators without moments, the highest optical frequency at Γ, without any longitudinal shift, was typically 1.3% from the measured one (91 crystals) and the entropy at 298 K 1.2% (62), with nine in ten within about 6 and 4%, but one soft polar mode was 30% too low."}, "notes": ["The force constants are from frozen waves at 10 distinct wavevectors, on a superlattice that is at least 13 Å across.", "The LO–TO splitting is from Born charges and ε∞ found by perturbation theory with r²SCAN.", "The sums over the modes are given whether or not the crystal survives to each temperature, and leave out anharmonicity and thermal expansion.", "An instability between the calculated wavevectors could be missed, as could a weak one to a uniform strain.", "The Debye temperature is that of a Debye spectrum with the same mean frequency, and can lie far from the usual one, which rests on the sound waves.", "The dispersion's lines are in the reciprocal axes of the conventional cell, and run from Γ up to the wave that doubles the primitive cell. A point with * is interpolated, which is least sure for the lowest branches, and can make a real mode imaginary. At ζ = 0 the longitudinal modes have their shift for that direction.", "Wavevectors q are in the reciprocal axes of the conventional cell.", "The values leave out spin–orbit coupling.", "The remaining notes are on the crystal's structure and ground state.", "The gap in r²SCAN is typically 20 to 30% too narrow, by our tests."], "structure": {"cell": {"a": 6.657, "b": 6.662, "c": 15.678}, "sites": [["Ti", "2a", 0, 0, 0], ["Ti", "4l", 0, 0.5, 0.2995], ["Sn", "2c", 0.5, 0, 0.5], ["Sn", "4k", 0, 0, 0.1993], ["Sn", "4k", 0, 0, 0.3975], ["Sn", "4l", 0, 0.5, 0.0995], ["O", "4h", 0.1942, 0, 0.5], ["O", "4i", 0, 0.2972, 0], ["O", "8n", 0, 0.3088, 0.2032], ["O", "8n", 0, 0.3092, 0.3955], ["O", "8o", 0.1912, 0, 0.0959], ["O", "8o", 0.2029, 0, 0.2987]], "relaxed_in": "r²SCAN", "starting_structure": "a calculated one from the Materials Project"}, "values": {"has_imaginary_modes": false, "highest_frequency_cm-1": 780, "optical_frequencies_at_gamma_cm-1": [76, 78, 78, 81, 120, 121, 124, 126, 131, 148, 170, 170, 171, 174, 199, 206, 206, 224, 228, 229, 236, 238, 239, 242, 248, 256, 271, 273, 280, 286, 287, 288, 288, 292, 297, 298, 306, 325, 326, 326, 329, 332, 335, 345, 379, 381, 385, 398, 404, 432, 432, 447, 448, 475, 482, 485, 488, 499, 527, 528, 528, 538, 548, 553, 557, 566, 570, 572, 576, 580, 581, 581, 594, 596, 597, 602, 607, 609, 670, 671, 689, 707, 710, 724, 757, 758, 773], "frequencies_at_zone_boundary_cm-1": {"q = (0, 0, 1/2)": [42, 42, 43, 44, 88, 90, 101, 103, 105, 108, 129, 133, 140, 145, 173, 177, 190, 202, 210, 210, 215, 229, 230, 232, 235, 240, 244, 265, 266, 270, 273, 277, 281, 284, 289, 289, 290, 294, 295, 309, 318, 319, 320, 323, 346, 348, 354, 370, 392, 396, 408, 424, 429, 452, 453, 474, 481, 486, 487, 497, 527, 529, 530, 534, 544, 553, 557, 566, 570, 573, 576, 577, 580, 588, 592, 595, 596, 603, 607, 609, 671, 672, 681, 704, 714, 717, 731, 747, 768, 770], "q = (1, 0, 0)": [82, 82, 93, 94, 94, 98, 107, 108, 113, 113, 120, 122, 190, 196, 197, 197, 206, 215, 219, 224, 224, 224, 232, 233, 235, 242, 246, 259, 261, 262, 263, 267, 268, 270, 272, 288, 290, 292, 292, 294, 297, 339, 347, 352, 356, 359, 363, 365, 387, 390, 424, 430, 436, 438, 442, 456, 457, 460, 478, 488, 493, 496, 500, 502, 504, 505, 507, 510, 517, 530, 548, 548, 563, 569, 574, 574, 578, 579, 581, 610, 696, 698, 700, 724, 727, 729, 751, 754, 756, 759], "q = (1, 0, 1/2)": [85, 85, 85, 86, 101, 102, 106, 107, 112, 113, 144, 148, 155, 157, 189, 201, 201, 217, 218, 223, 230, 233, 239, 242, 242, 245, 257, 257, 259, 262, 264, 267, 268, 268, 270, 281, 292, 292, 294, 295, 311, 323, 333, 334, 361, 370, 373, 379, 380, 385, 428, 430, 433, 436, 441, 450, 461, 465, 478, 485, 493, 497, 499, 502, 504, 505, 508, 510, 519, 530, 548, 548, 563, 569, 573, 575, 578, 579, 581, 610, 694, 699, 701, 725, 726, 727, 751, 754, 756, 759], "q = (1/2, 1/2, 0)": [115, 116, 127, 127, 127, 128, 141, 144, 150, 154, 156, 156, 156, 163, 166, 167, 169, 180, 187, 206, 216, 227, 233, 235, 237, 244, 245, 248, 251, 254, 260, 263, 269, 283, 288, 291, 292, 296, 296, 298, 329, 331, 341, 344, 347, 357, 370, 377, 383, 384, 400, 404, 417, 421, 454, 468, 469, 470, 472, 477, 477, 487, 488, 497, 498, 508, 510, 529, 531, 549, 555, 559, 584, 613, 624, 625, 639, 642, 643, 644, 670, 671, 679, 700, 725, 726, 752, 755, 770, 773], "q = (1/2, 1/2, 1/2)": [116, 120, 125, 126, 131, 131, 140, 142, 149, 156, 157, 158, 159, 161, 161, 168, 169, 189, 191, 193, 204, 227, 232, 233, 237, 240, 244, 246, 247, 259, 269, 270, 273, 279, 280, 286, 298, 305, 305, 307, 318, 328, 331, 348, 360, 360, 362, 372, 377, 383, 401, 403, 411, 435, 455, 466, 468, 470, 473, 477, 477, 487, 488, 497, 497, 507, 508, 529, 531, 554, 557, 561, 578, 610, 627, 632, 634, 637, 645, 651, 660, 668, 691, 712, 712, 717, 761, 764, 765, 766]}, "dispersion_cm-1": {"(ζ, 0, 0)": {"ζ = 0": [0, 0, 0, 76, 78, 79, 81, 120, 121, 124, 126, 131, 148, 170, 170, 171, 174, 199, 206, 206, 227, 228, 229, 236, 238, 242, 248, 256, 266, 271, 280, 286, 287, 288, 288, 291, 292, 297, 306, 320, 325, 325, 329, 332, 335, 345, 379, 381, 385, 397, 398, 404, 433, 437, 447, 448, 475, 482, 488, 499, 512, 527, 528, 532, 538, 548, 553, 557, 566, 572, 576, 580, 581, 581, 594, 596, 596, 597, 602, 607, 670, 671, 689, 707, 710, 724, 757, 758, 766, 773], "ζ = 1/2": [60, 86, 86, 91, 112, 115, 131, 132, 135, 141, 144, 156, 169, 174, 178, 179, 189, 193, 199, 202, 204, 213, 224, 232, 237, 241, 248, 249, 252, 264, 272, 278, 278, 279, 281, 289, 301, 305, 305, 310, 317, 332, 338, 340, 356, 358, 370, 372, 383, 390, 390, 420, 423, 437, 452, 461, 462, 465, 468, 480, 482, 491, 500, 507, 512, 528, 538, 538, 551, 561, 566, 572, 572, 573, 576, 582, 590, 626, 642, 658, 668, 683, 694, 704, 723, 723, 750, 756, 764, 777], "ζ = 1": [82, 82, 93, 94, 94, 98, 107, 108, 113, 113, 120, 122, 190, 196, 197, 197, 206, 215, 219, 224, 224, 224, 232, 233, 235, 242, 246, 259, 261, 262, 263, 267, 268, 270, 272, 288, 290, 292, 292, 294, 297, 339, 347, 352, 356, 359, 363, 365, 387, 390, 424, 430, 436, 438, 442, 456, 457, 460, 478, 488, 493, 496, 500, 502, 504, 505, 507, 510, 517, 530, 548, 548, 563, 569, 574, 574, 578, 579, 581, 610, 696, 698, 700, 724, 727, 729, 751, 754, 756, 759]}, "(0, ζ, 0)": {"ζ = 0": [0, 0, 0, 76, 78, 78, 81, 121, 122, 124, 126, 131, 148, 170, 170, 171, 174, 199, 206, 207, 224, 228, 236, 238, 239, 239, 248, 256, 270, 271, 273, 285, 286, 288, 288, 292, 297, 298, 306, 323, 325, 326, 329, 332, 335, 345, 379, 380, 381, 385, 398, 404, 432, 433, 448, 454, 475, 485, 488, 497, 499, 527, 528, 528, 538, 548, 553, 557, 570, 572, 576, 580, 581, 581, 594, 596, 597, 602, 607, 609, 670, 671, 689, 707, 710, 724, 754, 757, 758, 773], "ζ = 1/2": [60, 87, 88, 90, 115, 117, 127, 131, 138, 141, 141, 151, 156, 169, 180, 189, 191, 194, 201, 206, 210, 225, 229, 240, 242, 247, 249, 253, 254, 255, 265, 271, 275, 279, 280, 291, 294, 296, 310, 310, 313, 316, 319, 348, 359, 365, 367, 373, 373, 387, 393, 407, 435, 450, 452, 453, 460, 461, 472, 482, 484, 484, 488, 505, 508, 519, 533, 539, 546, 557, 562, 565, 574, 575, 579, 609, 610, 627, 636, 638, 667, 671, 696, 710, 713, 726, 752, 754, 761, 774], "ζ = 1": [82, 82, 93, 94, 94, 98, 107, 108, 113, 113, 120, 122, 190, 196, 197, 197, 206, 215, 219, 224, 224, 224, 232, 233, 235, 242, 246, 259, 261, 262, 263, 267, 268, 270, 272, 288, 290, 292, 292, 294, 297, 339, 347, 352, 356, 359, 363, 365, 387, 390, 424, 430, 436, 438, 442, 456, 457, 460, 478, 488, 493, 496, 500, 502, 504, 505, 507, 510, 517, 530, 548, 548, 563, 569, 574, 574, 578, 579, 581, 610, 696, 698, 700, 724, 727, 729, 751, 754, 756, 759]}, "(0, 0, ζ)": {"ζ = 0": [0, 0, 0, 76, 78, 78, 81, 120, 121, 124, 126, 131, 148, 170, 170, 172, 174, 199, 206, 206, 224, 229, 230, 236, 238, 239, 242, 248, 256, 271, 273, 280, 286, 287, 288, 288, 292, 297, 298, 306, 325, 325, 326, 329, 332, 335, 357, 379, 385, 398, 404, 432, 433, 447, 448, 475, 482, 485, 488, 499, 527, 527, 528, 538, 542, 553, 557, 566, 570, 572, 576, 580, 581, 581, 594, 596, 597, 602, 607, 609, 669, 670, 685, 707, 710, 721, 724, 757, 758, 773], "ζ = 1/4*": [22, 22, 45, 61, 63, 90, 94, 112, 117, 127, 129, 131, 134, 156, 160, 190, 190, 194, 204, 212, 222, 227, 229, 231, 235, 239, 243, 254, 271, 273, 273, 278, 279, 283, 286, 289, 291, 293, 305, 310, 311, 324, 325, 325, 340, 343, 356, 374, 389, 397, 406, 428, 430, 450, 450, 475, 481, 485, 488, 498, 527, 528, 529, 536, 543, 553, 557, 566, 570, 572, 576, 578, 580, 585, 594, 596, 596, 603, 607, 609, 670, 671, 683, 705, 712, 719, 728, 751, 764, 772], "ζ = 1/2": [42, 42, 43, 44, 88, 90, 101, 103, 105, 108, 129, 133, 140, 145, 173, 177, 190, 202, 210, 210, 215, 229, 230, 232, 235, 240, 244, 265, 266, 270, 273, 277, 281, 284, 289, 289, 290, 294, 295, 309, 318, 319, 320, 323, 346, 348, 354, 370, 392, 396, 408, 424, 429, 452, 453, 474, 481, 486, 487, 497, 527, 529, 530, 534, 544, 553, 557, 566, 570, 573, 576, 577, 580, 588, 592, 595, 596, 603, 607, 609, 671, 672, 681, 704, 714, 717, 731, 747, 768, 770]}}, "density_of_states": {"bin_width_cm-1": 40, "percent_of_modes": [0, 1, 6, 7, 7, 6, 9, 9, 5, 6, 3, 6, 7, 6, 5, 4, 2, 3, 4, 2]}, "mean_frequency_cm-1": 384, "mean_frequency_by_element_cm-1": {"Ti": 294, "Sn": 209, "O": 458}, "debye_temperature_of_the_mean_frequency_K": 736, "widest_gap_cm-1": 0, "zero_point_energy_meV_per_atom": 71.4, "vibrational_free_energy_meV_per_atom": {"50 K": 71, "100 K": 70, "200 K": 63, "298 K": 49, "600 K": -30, "1000 K": -189}, "vibrational_entropy_J_per_K_mol_atoms": {"50 K": 0.7, "100 K": 3.5, "200 K": 10.6, "298 K": 17.2, "600 K": 31.9, "1000 K": 44.0}, "isochoric_heat_capacity_J_per_K_mol_atoms": {"50 K": 2.0, "100 K": 6.6, "200 K": 14.2, "298 K": 18.5, "600 K": 22.9, "1000 K": 24.2}, "isochoric_specific_heat_at_298_K_J_per_g_K": 0.428, "mean_on_site_force_constant_N_per_m": {"Ti": 290, "Sn": 412, "O": 227}, "rms_displacement_along_one_axis_at_298_K_Å": {"Ti": 0.064, "Sn": 0.056, "O": 0.073}, "rms_displacement_along_one_axis_at_0_K_Å": {"Ti": 0.039, "Sn": 0.03, "O": 0.053}, "rms_displacement_by_axis_at_298_K_Å": {"Ti": {"a": 0.066, "b": 0.069, "c": 0.056}, "Sn": {"a": 0.059, "b": 0.06, "c": 0.049}, "O": {"a": 0.076, "b": 0.078, "c": 0.064}}}, "ground_state": {"method": "r²SCAN", "program": "dft", "energy_above_hull_meV_per_atom": 30, "magnetic_order": "none"}, "notes_on_the_results": {"notes": ["The optical frequencies at Γ are without the shift of the longitudinal modes, which takes none above the highest.", "The zone's boundary is listed only where a wave doubles the cell. The softest mode there has 68% of its kinetic energy on Sn, 21% on O and 11% on Ti, and moves the atoms mostly along b. Sn moves furthest.", "The spectrum has no gap wider than 6 cm⁻¹."]}, "run_times": {"this_property": ["r²SCAN single point, 188 runs: from 18 s (30 atoms, 128 k-points) to 7.5 min (120 atoms, 32 k-points) on 16 vCPUs, summing to 5.5 h.", "r²SCAN DFPT permittivity and Born charges with their ground state (30 atoms, 50 k-points, further k-points of its own for the field's response): 46 s on 16 vCPUs (AMD EPYC).", "phonopy, phonon spectrum and thermal properties from given force constants (30 atoms): 7 s on 4 vCPUs (AMD EPYC).", "phonopy, phonon density of states from given force constants (30 atoms): 3 s on 4 vCPUs (AMD EPYC).", "phonopy, phonon dispersion from given force constants (30 atoms): 3 s on 4 vCPUs (AMD EPYC).", "Together these used 88 vCPU-hours."]}}